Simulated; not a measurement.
{"formula": "Li2Pt(IO3)6", "space_group": "P3", "property": "relaxed structure and formation energy", "method": {"name": "r²SCAN", "program": "dft", "known_error": "On oxides and halides in our tests, it missed measured formation enthalpies by 0.07 eV per atom and volumes by 1% on average. Its competing phases and elements may have used any of our builds. Put on one zero, their energies agreed within 0.13 meV per atom in nine of ten, but about one magnetic run in fifty ended in another state."}, "notes": ["A learned potential took the relaxation's first steps, and DFT finished it. No distortion of lower symmetry was looked for, except any that an order of spins or orbitals brings, so the crystal may be unstable against one.", "The values with spin–orbit coupling rest on a further run, with no atom moved. All the others leave it out.", "The hull is built from a list of measured and predicted phases of these elements, in the same method. Most of those were relaxed by a learned potential and then loosely by DFT, which in a few left the potential's cell as it was.", "In our tests the cohesive energies of 22 transition metals missed by 0.4 eV per atom on average, and a compound carries its elements' errors in proportion.", "A label such as Li1 counts that element's sites, in the structure's order.", "The formation energy is relative to bcc Li, fcc Pt, solid I₂ and O₂ molecules.", "Our list of phases has no other structure of this formula, so none was compared.", "In our tests on compounds of Rh, Ir, Pd, Pt or Au with oxygen or a halogen, the gap in r²SCAN was typically 30 to 50% narrower than HSE06's, which may itself be too wide."], "structure": {"cell": {"a": 9.285, "c": 5.289}, "sites": [["Li", "1a", 0, 0, 0], ["Li", "1b", "1/3", "2/3", 0.4549], ["Pt", "1c", "2/3", "1/3", 0.553], ["I", "3d", 0.0072, 0.3612, 0.9132], ["I", "3d", 0.3048, 0.3024, 0.4236], ["O", "3d", 0.057, 0.2149, 0.7768], ["O", "3d", 0.1135, 0.5337, 0.6994], ["O", "3d", 0.1717, 0.7229, 0.2343], ["O", "3d", 0.2189, 0.1233, 0.2195], ["O", "3d", 0.463, 0.2088, 0.7655], ["O", "3d", 0.5294, 0.3875, 0.3231]], "relaxed_in": "r²SCAN", "before_relaxation": {"source": "a guess, made by putting other elements into another crystal's structure, and relaxing or resizing it with learned potentials", "space_group": "P3", "cell": {"a": 9.327, "c": 5.166}, "sites": [["Li", "1a", 0, 0, 0], ["Li", "1b", "1/3", "2/3", 0.4506], ["Pt", "1c", "2/3", "1/3", 0.5516], ["I", "3d", 0.0095, 0.3601, 0.9163], ["I", "3d", 0.3062, 0.3036, 0.4264], ["O", "3d", 0.0556, 0.2108, 0.7731], ["O", "3d", 0.1166, 0.531, 0.6911], ["O", "3d", 0.1692, 0.7214, 0.2218], ["O", "3d", 0.2186, 0.1205, 0.2226], ["O", "3d", 0.4612, 0.209, 0.765], ["O", "3d", 0.5305, 0.3892, 0.3179]]}}, "values": {"formation_energy_eV_per_atom": -0.565, "energy_above_hull_meV_per_atom": 0, "cohesive_energy_eV_per_atom": 3.07, "band_gap_eV": 2.4, "gap_is_direct": false, "least_direct_gap_eV": 2.45, "density_g_per_cm3": 5.29, "volume_Å3_per_atom": 14.63, "magnetic_order": "none", "formation_energy_with_spin_orbit_eV_per_atom": -0.556, "band_gap_with_spin_orbit_eV": 2.36, "least_direct_gap_with_spin_orbit_eV": 2.36, "dimensions_of_bonding": 3, "is_polar": true, "nearest_neighbours_Å": {"I–O": 1.79, "Pt–O": 2.0, "Li–O": 2.11}, "neighbours": {"Li1": "6 O (3 at 2.11 and 3 at 2.14 Å) [LiO₆ octahedron, angles 81 to 94°]", "Li2": "6 O (3 at 2.16 and 3 at 2.20 Å) [LiO₆ octahedron, angles 84 to 94°]", "Pt": "6 O at 2.00 Å [PtO₆ octahedron, angles 87 to 95°]", "I1 and I2": "3 O at 1.79 to 1.90 Å [IO₃ trigonal pyramid]", "O1, O2, O3 and O4": "1 I at 1.79 to 1.81 Å and 1 Li at 2.11 to 2.20 Å", "O5 and O6": "1 I at 1.90 Å and 1 Pt at 2.00 Å (I–O–Pt 116 to 134°)"}, "lowest_mixture_of_other_formulas": [{"formula": "I2O5", "space_group": "P2_1/c", "share_of_atoms": 0.518, "formation_energy_eV_per_atom": -0.221, "structure_is_from": "the Materials Project"}, {"formula": "LiIO3", "space_group": "P4_2/n", "share_of_atoms": 0.37, "formation_energy_eV_per_atom": -1.0, "structure_is_from": "the Materials Project"}, {"formula": "PtO2", "space_group": "Pnnm", "share_of_atoms": 0.111, "formation_energy_eV_per_atom": -0.625, "structure_is_from": "the Materials Project"}], "energy_above_that_mixture_meV_per_atom": -11}, "notes_on_the_results": {"notes": ["Through its 6 O, each Li shares corners with 6 I. Through its 6 O, Pt shares corners with 6 I. Through its 3 O, each I shares corners with 2 Li and 1 Pt.", "The relaxed crystal is itself among the listed phases, one built by analogy with a form of Li₂TiI₆O₁₈.", "No moments survive from a start with parallel spins.", "The band gap is indirect, from A to M. The least direct gap lies at A."]}, "run_times": {"relaxation_and_ground_state": ["The learned potential PET-MAD, first guess at the structure, which DFT may not use (27 atoms): 15 s on 4 vCPUs (AMD EPYC).", "r²SCAN single point, 2 runs (27 atoms): 9 s (36 k-points, spin-polarised) and 22 s (112 k-points) on 16 vCPUs.", "r²SCAN single point (27 atoms, 18 k-points): 25 s on 4 vCPUs (Intel Xeon).", "r²SCAN relaxation (27 atoms, 36 k-points, 9 steps): 15 s on 16 vCPUs (AMD EPYC).", "r²SCAN single point with band energies, 2 runs (27 atoms, 36 k-points): 11 s (bands at 51 k-points) and 12 s (bands at 17 k-points) on 16 vCPUs (AMD EPYC).", "r²SCAN+SOC single point with band energies (27 atoms, 18 k-points, bands at 9 k-points): 16 s on 16 vCPUs (AMD EPYC).", "Together these used 25 vCPU-minutes."]}}